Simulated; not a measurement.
{"formula": "MgMnAu4", "space_group": "P4/mmm", "property": "magnetic moments under pressure", "method": {"name": "r²SCAN, from cells of slightly less and more volume with the shape and atoms relaxed, at 0 K", "program": "dft", "known_error": "In our tests of r²SCAN on three strongly magnetic metals, the net moment's fall with pressure was within 12% of the measured one in two of them, but three times too small in YFe₂, and in 29 crystals whose d ln m/d ln V was 1 or more, another meta-GGA found no magnetic order in half, and typically differed by a factor of two in the rest."}, "notes": ["The values leave out spin–orbit coupling.", "The remaining notes are on the crystal's structure and ground state.", "r²SCAN can give a metal moments that are too large, or that the real one lacks, and can choose the wrong order."], "structure": {"cell": {"a": 3.43, "c": 8.759}, "sites": [["Mg", "1a", 0, 0, 0], ["Mn", "1d", 0.5, 0.5, 0.5], ["Au", "2g", 0, 0, 0.3413], ["Au", "2h", 0.5, 0.5, 0.1633]], "relaxed_in": "r²SCAN", "starting_structure": "a calculated one from the Alexandria database"}, "values": {"log_moment_slope_with_log_volume": 0.28, "hydrostatic_bulk_modulus_GPa": 116}, "ground_state": {"method": "r²SCAN", "program": "dft", "energy_above_hull_meV_per_atom": 9, "magnetic_order": "antiferromagnetic"}, "notes_on_the_results": {"notes": ["With 2% less and more volume (steps of 0.02 in ln V), and the shape and atoms relaxed, in the same magnetic order, the pressure changes by +2.45 and −2.20 GPa, which is a bulk modulus of 116 GPa. Each 1% of volume changes a by 0.42% and c by 0.16%.", "The integral of the spin density's size, which is 0.80 μB per atom, changes by −0.57% when squeezed and by +0.54% when stretched, so d ln m/d ln V is 0.28."]}, "run_times": {"this_property": ["r²SCAN relaxation in a fixed cell, 5 runs (12 atoms, 392 k-points, spin-polarised): from 15 s (1 step) to 26 s (3 steps) on 16 vCPUs (AMD EPYC), summing to 1.7 min."]}}